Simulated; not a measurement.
{"formula": "CsHgCdF6", "space_group": "C2/m", "property": "effective masses", "method": {"name": "r²SCAN without spin–orbit coupling or phonons, as the bare bands' conductivity masses, averaged over each edge's carriers at 300 K", "program": "The DFT code and BoltzTraP2 26.3.1"}, "notes": ["A carrier's mass is the harmonic mean over directions.", "The distance to the next band is the least at one k-point, among the states within 0.1 eV of the edge.", "Spin–orbit coupling on its heavy atoms can change the masses markedly.", "The moments are held in their order, which a real crystal may have lost at 300 K. Another order, even of nearly the same energy, can halve or double a heavy mass.", "The remaining notes are on the crystal's structure and ground state.", "r²SCAN can choose the wrong magnetic order, or give one to a crystal that really has none."], "caution": "Some of these results are doubtful; see the notes after them.", "structure": {"cell": {"a": 12.897, "b": 8.027, "c": 7.875, "beta": 124.8}, "sites": [["Cs", "4i", 0.3586, 0, 0.6245], ["Hg", "4e", 0.25, 0.25, 0], ["Cd", "2a", 0, 0, 0], ["Cd", "2c", 0, 0, 0.5], ["F", "4i", 0.0781, 0, 0.3218], ["F", "4i", 0.2037, 0, 0.1074], ["F", "8j", 0.0823, 0.2972, 0.9627], ["F", "8j", 0.1514, 0.1937, 0.6788]], "relaxed_in": "r²SCAN", "starting_structure": "a calculated one from the Alexandria database"}, "values": {"electron_mass_mₑ": 21, "electron_masses_by_direction_mₑ": {"at 6° from the normal to the bc plane": 14, "at 6° from c": 25, "along b": 34}, "electron_density_of_states_mass_mₑ": 13, "effective_density_of_conduction_states_at_300_K_per_cm3": 1.2e+21, "distance_to_the_next_conduction_band_of_its_spin_eV": 0.0, "hole_mass_mₑ": 6.2, "hole_masses_by_direction_mₑ": {"at 7° from the normal to the ab plane": 4.1, "along b": 6.8, "at 7° from a": 11}, "hole_density_of_states_mass_mₑ": 6.1, "effective_density_of_valence_states_at_300_K_per_cm3": 3.7e+20, "distance_to_the_next_valence_band_of_its_spin_eV": 0.0}, "ground_state": {"method": "r²SCAN", "program": "dft", "energy_above_hull_meV_per_atom": 42, "magnetic_order": "antiferromagnetic"}, "notes_on_the_results": {"notes": ["The gap of these bands, 0.73 eV, is well under HSE06's, 1.91, so their edges may be other states than the real ones, or have other shapes.", "The magnetic cell is twice as large as the crystal's primitive cell. That folds the bands, so the next band can be the same one, brought from another wavevector.", "The remaining notes are on the crystal's structure and ground state.", "The crystal's relaxation began in space group Imma with 18 atoms in the primitive cell, and didn't keep that symmetry.", "Against the structure on which the magnetic orders were first compared, the lowest one's relaxation strains the crystal by up to 2.5% and shifts atoms by up to 1.21 Å.", "At its size, the gap in r²SCAN is typically 20 to 40% too narrow, by our tests, and can be under half the real one."], "on_the_method": {"known_error": "We have no test on magnets or on bands as narrow as its electrons' and holes', whose masses depend strongly on the functional, and whose real carriers often hop as small polarons."}}, "run_times": {"this_property": ["r²SCAN single point with band energies, 8 runs (36 atoms, 192 k-points, spin-polarised): from 78 s (bands at 1 k-point) to 5.7 min (bands at 199 k-points) on 16 vCPUs, summing to 25 min.", "BoltzTraP2, band interpolation and Boltzmann transport (36 atoms, 16 bands, 285 irreducible k-points): 6 s on 4 vCPUs (AMD EPYC).", "Together these used 6.5 vCPU-hours."]}}